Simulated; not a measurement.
{"formula": "Nb3RuB7", "space_group": "Cmcm", "property": "Mössbauer parameters", "of": {"nucleus": "99Ru"}, "method": {"name": "r²SCAN", "program": "dft", "known_error": "In our tests its isomer shifts missed 11 measured ones by 0.06 mm/s on average, of a range of 1.9."}, "notes": ["The parameters are for atoms at rest. Velocities are for the γ ray of 89.4 keV. The coupling is eQVzz, for the excited level's tabulated quadrupole moment Q of +231 mb (Stone, IAEA, INDC(NDS)-0833, 2021).", "The isomer shift is against Ru metal, from the density at the nucleus by a straight line that is fitted to the measured shifts of 11 sites. Four of those are complex ions, which we calculated in salts of our own choice. We haven't compared this nucleus's calculated couplings with measured ones.", "Where the asymmetry is near 1, the signs and Vzz's axis say little."], "values": {"sites": {"Ru": {"isomer_shift_mm_per_s": -0.27, "quadrupole_coupling_mm_per_s": -0.28, "Vzz_1e21_V_per_m2": -3.59, "asymmetry": 0.89, "Vzz_axis": "along c"}}}, "structure": {"cell": {"a": 3.254, "b": 14.432, "c": 8.892}, "sites": [["Nb", "4c", 0, 0.2499, 0.25], ["Nb", "8f", 0, 0.1084, 0.5548], ["Ru", "4c", 0, 0.0486, 0.25], ["B", "4c", 0, 0.4294, 0.25], ["B", "8f", 0, 0.2721, 0.5335], ["B", "8f", 0, 0.3657, 0.6493], ["B", "8f", 0, 0.4862, 0.5917]], "relaxed_in": "r²SCAN", "starting_structure": "a calculated one from the Alexandria database"}, "ground_state": {"method": "r²SCAN", "program": "dft", "energy_above_hull_meV_per_atom": 69, "magnetic_order": "none"}, "notes_on_the_results": {"notes": ["By Löwdin's projections, Ru's d orbitals hold 7.17 electrons, and dxy + dx²−y² − (dxz + dyz)/2 − dz² is −0.05, with z along the axis of Vzz. These counts move charge from anions to cations, so they compare only between sites with like neighbours, and to about 0.03 electron. A positive imbalance makes Vzz more positive, but uneven p orbitals, which aren't counted, often outweigh it."]}, "run_times": {"this_property": ["r²SCAN single point with electric field gradients, 2 runs (22 atoms): 9 s (450 k-points) and 14 s (900 k-points) on 16 vCPUs (AMD EPYC).", "r²SCAN single point (22 atoms, 450 k-points): 13 s on 16 vCPUs (AMD EPYC).", "Together these used 9.6 vCPU-minutes."]}}